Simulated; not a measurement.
{"formula": "NiGe(BO3)2", "space_group": "R-3", "property": "infrared spectrum", "method": {"name": "r²SCAN+U (U = 2.4 eV on Ni), from the harmonic vibrations at Γ and the Born charges, with those charges from Berry phases, and with the electronic permittivity in HSE06", "program": "dft", "known_error": "In our tests of r²SCAN on 200 measured infrared and Raman lines of 41 crystals, half of the frequencies were within 1.6% and nine in ten within 7%, soft ones worst, but no intensity was compared with a measurement; none of those tests was on a magnet."}, "notes": ["In our tests HSE06's electronic permittivity was 5% below the measured one in MnO, and 7 to 25% below PBEsol+U's in four oxides.", "By symmetry, the optical modes are 4Ag + 4Eg, seen in Raman spectra alone; and 5Au + 5Eu, seen in infrared spectra alone.", "Only a few kinds of bond are examined in naming a mode's motion, so it may also stretch others.", "The lines are at their harmonic, transverse frequencies. Stability away from Γ wasn't calculated. Intensities are areas, averaged over directions and for a mole of the formula as it's written. A relative one has the largest as 100, and is null where symmetry forbids the line. Brackets give the direction of the field that is absorbed. Only the main shares of the kinetic energy are given.", "The remaining notes are on the crystal's structure and ground state.", "In our tests on oxides of divalent Mn or Ni, the gap in r²SCAN with a U was mostly too narrow, by up to 1.8 eV.", "r²SCAN+U can choose the wrong magnetic order, or give one to a crystal that really has none."], "caution": "The crystal's structure or ground state is in some doubt; see the notes after the results.", "structure": {"cell": {"a": 4.568, "c": 14.249}, "sites": [["Ni", "3a", 0, 0, 0], ["Ge", "3b", 0, 0, 0.5], ["B", "6c", 0, 0, 0.2433], ["O", "18f", 0.0209, 0.3111, 0.2447]], "relaxed_in": "r²SCAN+U (U = 2.4 eV on Ni)", "starting_structure": "a calculated one from the Open Quantum Materials Database"}, "values": {"infrared_active_lines": 10, "strongest_line_cm-1": 1252, "its_intensity_km_per_mol": 5158, "total_intensity_km_per_mol": 8375, "highest_polar_longitudinal_frequency_cm-1": 1425, "lines": [{"frequency_cm-1": 236, "symmetry": "Au (∥ c)", "relative_intensity": 5, "raman_active": false, "kinetic_energy": "Ni 67%, O 29%"}, {"frequency_cm-1": 237, "symmetry": "Eu (⊥ c)", "relative_intensity": 0, "raman_active": false, "kinetic_energy": "Ni 67%, Ge 24%"}, {"frequency_cm-1": 296, "symmetry": "Eg", "relative_intensity": null, "raman_active": true, "kinetic_energy": "O 87%", "motion": "shifts BO₃ groups"}, {"frequency_cm-1": 298, "symmetry": "Eu (⊥ c)", "relative_intensity": 6, "raman_active": false, "kinetic_energy": "O 81%", "motion": "turns BO₃ groups"}, {"frequency_cm-1": 343, "symmetry": "Au (∥ c)", "relative_intensity": 3, "raman_active": false, "kinetic_energy": "Ge 59%, O 30%"}, {"frequency_cm-1": 404, "symmetry": "Ag", "relative_intensity": null, "raman_active": true, "kinetic_energy": "O 81%, B 19%", "motion": "shifts BO₃ groups"}, {"frequency_cm-1": 406, "symmetry": "Eu (⊥ c)", "relative_intensity": 24, "raman_active": false, "kinetic_energy": "O 55%, Ge 32%", "motion": "stretches Ge–O"}, {"frequency_cm-1": 430, "symmetry": "Eg", "relative_intensity": null, "raman_active": true, "kinetic_energy": "O 96%", "motion": "turns BO₃ groups"}, {"frequency_cm-1": 454, "symmetry": "Au (∥ c)", "relative_intensity": 1, "raman_active": false, "kinetic_energy": "O 72%, B 17%", "motion": "turns BO₃ groups"}, {"frequency_cm-1": 506, "symmetry": "Ag", "relative_intensity": null, "raman_active": true, "kinetic_energy": "O 72%, B 28%", "motion": "turns BO₃ groups"}, {"frequency_cm-1": 675, "symmetry": "Eg", "relative_intensity": null, "raman_active": true, "kinetic_energy": "O 93%", "motion": "bends BO₃ groups"}, {"frequency_cm-1": 702, "symmetry": "Au (∥ c)", "relative_intensity": 15, "raman_active": false, "kinetic_energy": "B 68%, O 31%", "motion": "bends BO₃ groups"}, {"frequency_cm-1": 706, "symmetry": "Eu (⊥ c)", "relative_intensity": 6, "raman_active": false, "kinetic_energy": "O 90%", "motion": "bends BO₃ groups"}, {"frequency_cm-1": 741, "symmetry": "Ag", "relative_intensity": null, "raman_active": true, "kinetic_energy": "B 53%, O 47%", "motion": "bends BO₃ groups"}, {"frequency_cm-1": 953, "symmetry": "Ag", "relative_intensity": null, "raman_active": true, "kinetic_energy": "O 100%", "motion": "stretches B–O symmetrically"}, {"frequency_cm-1": 968, "symmetry": "Au (∥ c)", "relative_intensity": 0, "raman_active": false, "kinetic_energy": "O 100%", "motion": "stretches B–O symmetrically"}, {"frequency_cm-1": 1252, "symmetry": "Eu (⊥ c)", "relative_intensity": 100, "raman_active": false, "kinetic_energy": "B 73%, O 27%", "motion": "stretches B–O antisymmetrically"}, {"frequency_cm-1": 1253, "symmetry": "Eg", "relative_intensity": null, "raman_active": true, "kinetic_energy": "B 76%, O 24%", "motion": "stretches B–O antisymmetrically"}]}, "ground_state": {"method": "r²SCAN+U", "program": "dft", "energy_above_hull_meV_per_atom": 0, "magnetic_order": "ferromagnetic", "kind_of_order_is_decided_in_this_method": false}, "notes_on_the_results": {"notes": ["The Born charges, as means over directions and each element's atoms, are 2.26 for Ni, 4.21 for Ge, 2.31 for B and −1.85 for O. A line's dipole needn't follow from the mean Born charges, since their principal values run from 1.07 to 2.93 for B and from −2.54 to −1.15 for O.", "The remaining notes are on the crystal's structure and ground state.", "The magnetic order is undecided, since the lowest states are too close to rank with confidence.", "The gap depends on the order: in r²SCAN+U and on the same k-points, another state, with opposed spins and no net moment, has a gap that is 0.15 eV wider."]}, "run_times": {"this_property": ["r²SCAN+U finite-difference Γ-point phonons with their ground state (10 atoms, 100 k-points, spin-polarised): 16 s on one H100 GPU.", "r²SCAN+U single point with Berry-phase polarisation, 11 runs (10 atoms, 5×5×5 k-mesh, spin-polarised): 11 s to 1.8 min each on 4 vCPUs, summing to 9.7 min.", "HSE06 single point (10 atoms, 25 k-points, spin-polarised): 10 s on 16 vCPUs (AMD EPYC).", "HSE06 DFPT permittivity and Born charges with their ground state (10 atoms, 25 k-points, 72-point k-mesh for the field's response in a reduced basis, 256-point k-mesh for the sum of the electric susceptibility, 3×3×3 k-mesh for the exact exchange in that response, spin-polarised): 14 min on 32 vCPUs (AMD EPYC).", "Together these used 8.4 vCPU-hours and 16 s of an H100."]}}